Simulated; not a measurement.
{"formula": "NiCu5Zn2", "space_group": "P4/mmm", "property": "electric field gradients and quadrupole couplings", "method": {"name": "r²SCAN", "program": "our DFT code", "known_error": "In our tests on 74 crystals, 83 quadrupole couplings of various elements lay typically 10% from the measured ones, and within 25% four times in five, though small ones can be far off."}, "notes": ["The gradients are for atoms at rest. Vzz is the tensor's principal value of largest size. A coupling is the size of eQVzz/h, for the isotope's tabulated quadrupole moment Q (Stone, IAEA, INDC(NDS)-0833, 2021). A site's number counts its element's sites in the structure's order.", "The gradient at Ni is less sure than the known error says. In our repeats of gradients over 0.3 × 10²¹ V/m² that passed our other checks, our DFT code's and VASP's sizes differed by over a quarter at 17 of 48 sites of Ni and 12 of 44 of Ir, against 4% of all others."], "caution": "Some of these results are doubtful; see the notes after them.", "values": {"sites": {"Ni": {"Vzz_1e21_V_per_m2": -2.24, "asymmetry": 0.0, "isotope": "61Ni", "quadrupole_coupling_size_MHz": 8.78, "highest_NQR_line_MHz": 4.39}, "Cu1": {"Vzz_1e21_V_per_m2": -1.3, "asymmetry": 0.0, "Vzz_axis": "along c", "isotope": "63Cu", "quadrupole_coupling_size_MHz": 6.89, "highest_NQR_line_MHz": 3.45}, "Cu2": {"Vzz_1e21_V_per_m2": -1.11, "asymmetry": 0.1, "Vzz_axis": "at right angles to c", "isotope": "63Cu", "quadrupole_coupling_size_MHz": 5.91, "highest_NQR_line_MHz": 2.96}, "Zn1": {"Vzz_1e21_V_per_m2": -0.3, "asymmetry": 0.0, "isotope": "67Zn", "quadrupole_coupling_size_MHz": 0.898, "highest_NQR_line_MHz": 0.269}, "Zn2": {"Vzz_1e21_V_per_m2": 1.4, "asymmetry": 0.0, "isotope": "67Zn", "quadrupole_coupling_size_MHz": 4.13, "highest_NQR_line_MHz": 1.24}}}, "structure": {"cell": {"a": 3.608, "c": 7.201}, "sites": [["Ni", "1a", 0, 0, 0], ["Cu", "1d", 0.5, 0.5, 0.5], ["Cu", "4i", 0, 0.5, 0.2481], ["Zn", "1b", 0, 0, 0.5], ["Zn", "1c", 0.5, 0.5, 0]], "relaxed_in": "r²SCAN", "starting_structure": "a calculated one from the Open Quantum Materials Database"}, "ground_state": {"method": "r²SCAN", "program": "our DFT code", "energy_above_hull_meV_per_atom": 23, "magnetic_order": "none"}, "notes_on_the_results": {"notes": ["By Löwdin's projections, Cu1's d orbitals hold 9.82 electrons, and dxy + dx²−y² − (dxz + dyz)/2 − dz² is −0.01, with z along the axis of Vzz; Cu2's d orbitals hold 9.80 electrons, and dxy + dx²−y² − (dxz + dyz)/2 − dz² is 0.00, with z along the axis of Vzz. These counts move charge from anions to cations, so they compare only between sites with like neighbours, and to about 0.03 electron. A positive imbalance makes Vzz more positive, but uneven p orbitals, which aren't counted, often outweigh it.", "At Ni, Zn1 and Zn2, a coarser mesh of k-points may change the gradient by up to a quarter, or by 0.04 × 10²¹ V/m² where it is small.", "The remaining notes are on the crystal's structure and ground state.", "The crystal's relaxation moved far from the starting structure.", "Another structure of this formula, one from Alexandria in space group Pbam, lies 14 meV per atom below the crystal."]}, "run_times": {"this_property": ["Our DFT code, r²SCAN single point with electric field gradients (8 atoms, 4,096 k-points): 14 s on 16 vCPUs (AMD EPYC).", "Our DFT code, r²SCAN single point with electric field gradients (8 atoms, 1,960 k-points): 59 s on 4 vCPUs (Intel Xeon).", "Our DFT code, r²SCAN single point (8 atoms, 968 k-points): 39 s on 4 vCPUs (Intel Xeon).", "Together these used 10 vCPU-minutes."]}}